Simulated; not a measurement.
{"formula": "Ca2LuNbO6", "space_group": "P2_1/c", "property": "Bader charges", "method": {"name": "r²SCAN, with Bader's analysis of the density", "program": "our DFT code", "known_error": "In our tests on over 100 crystals, our DFT code's and VASP's mean charges of an element differed by 0.01 e in the median, and by about 0.3 e at most, in perchlorates, where our DFT code's match a calculation with all the electrons."}, "notes": ["A Bader charge is not an oxidation state: in a salt it's usually smaller, and in an alloy it also counts how the atoms share the space.", "Our own script averages the atoms' charges, and gives any maximum of the density on a bond between two like atoms of a non-metal or metalloid to those atoms.", "The remaining notes are on the crystal's structure and ground state.", "In a wide-gap oxide of Ti, V, Nb, Ta, Mo or W, the gap in r²SCAN is typically 0 to 15% below the measured edge of absorption, by our tests."], "caution": "The crystal's structure or ground state is in some doubt; see the notes after the results.", "structure": {"cell": {"a": 5.552, "b": 5.766, "c": 9.719, "beta": 124.76}, "sites": [["Ca", "4e", 0.2623, 0.054, 0.7477], ["Lu", "2a", 0, 0, 0], ["Nb", "2d", 0.5, 0, 0.5], ["O", "4e", 0.1546, 0.0432, 0.2634], ["O", "4e", 0.2637, 0.6876, 0.0538], ["O", "4e", 0.3785, 0.213, 0.0617]], "relaxed_in": "r²SCAN", "starting_structure": "a calculated one from the Open Quantum Materials Database"}, "values": {"mean_charges_e": {"Ca": 1.6, "Lu": 2.18, "Nb": 2.87, "O": -1.38}, "mean_basin_volumes_Å3": {"Ca": 11.8, "Lu": 11.5, "Nb": 8.8, "O": 14.0}}, "ground_state": {"method": "r²SCAN", "program": "our DFT code", "energy_above_hull_meV_per_atom": 0, "magnetic_order": "none"}, "notes_on_the_results": {"notes": ["The remaining notes are on the crystal's structure and ground state.", "Learned potentials relaxed some other structures of this formula and put them higher, and DFT didn't calculate them, so one may still be lower."]}, "run_times": {"this_property": ["Our DFT code, r²SCAN single point with Bader charges (20 atoms, 150 k-points): 18 s on 16 vCPUs (AMD EPYC)."]}}